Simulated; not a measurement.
{"property": "energy of a planar fault in a random alloy", "host": "CdTe", "host_structure": "zinc-blende", "alloy": "Cd(1−x)Hg(x)Te at x = 0.25", "fault": "intrinsic stacking fault on (1 1 1)", "series": ["The intrinsic stacking fault on (1 1 1) in zinc-blende Cd(1−x)Hg(x)Te"], "definition": "The energy is the excess over the same cell before it slips, for each unit of area. It's the mean over six planes, each slipped in turn in its three directions, with no atoms changing places, and so with no segregation. The alloy is taken as random, in the host's structure, and needn't be stable so.", "method": "r²SCAN, with plane waves and PAW, in a leaning periodic cell of 144 atoms with no vacuum, and one fault in its 23 Å. The cell is a special quasirandom one of our own making, with as many guests in each plane, annealed so that their pairs, and the changes in those on slipping, are near a random alloy's. Its volume and atoms were relaxed. After each slip the atoms and the cell's height relaxed again. The plane waves faded out smoothly about a cutoff of 390 eV, with Gaussian smearing of 0.02 eV, and energies are taken to zero width. The k-mesh was 2×2×1, shifted off Γ. The DFT code's search for lower electronic states ran on each final structure, and included magnetic ones. HSE06 and PBEsol repeated every slip as single points on r²SCAN's structures, at 330 and 330 eV. The structures were scaled by 0.990 for PBEsol, which brings the pure host to that functional's own volume. There is no spin–orbit coupling, and no vibration or temperature. r²SCAN took 3 such cells, from different seeds, and the energy is their mean. The other methods took the first alone, and add r²SCAN's change from that to the mean. The details below are the first's.", "known_errors": "The changes from the pure host missed their check against six measured alloys, of Cu, Ag, Ni and Ge. All fell, as measured, but five fell too far, and the median error was 91% (19 mJ/m²). In Cu that can take the energy below zero, where the measured ones stay positive. The one semiconductor was GeSi, whose measured change is within its own error. Real alloys needn't be random. Denser k-meshes moved three metallic alloys' energies by about 2 mJ/m² or less, which is up to a third of a small one. Six pure metals in this short cell were within 3 mJ/m² of their own records, which is 16% for Ag. Dilute cells from different seeds can be alike, and then understate the error.", "fault_energy_mJ_per_m2": {"r2SCAN": 12.3, "HSE06": 12.2, "PBEsol": 15.2}, "agreement": "The methods agree on the sign. They span 3, or 23% of their mean size.", "by_cell_r2SCAN_mJ_per_m2": [12.3, 12.4, 12.3], "by_slip_mJ_per_m2": {"r2SCAN": [12.6, 12.3, 12.1, 12.3, 12.7, 12.8, 12.0, 12.3, 12.4, 12.6, 12.6, 11.6, 12.1, 12.7, 12.3, 12.4, 12.0, 12.3], "HSE06": [12.3, 12.1, 12.0, 12.1, 12.4, 12.6, 11.9, 12.1, 12.2, 12.4, 12.4, 11.5, 12.0, 12.5, 12.2, 12.2, 11.9, 12.1], "PBEsol": [15.4, 15.2, 15.1, 15.2, 15.6, 15.6, 15.0, 15.2, 15.2, 15.4, 15.5, 14.6, 15.0, 15.6, 15.2, 15.3, 14.9, 15.2]}, "standard_deviation_of_single_slips_r2SCAN_mJ_per_m2": 0.3, "at_the_fault_r2SCAN": {"on_the_coarser_mesh_mJ_per_m2": 12.3, "expansion_along_the_normal_ang": 0.019, "bonds_across_a_plane": {"Cd–Te": {"count": 27.0, "mean_ang": 2.841}, "Hg–Te": {"count": 9.0, "mean_ang": 2.849}}}, "before_the_slip_r2SCAN": {"a_ang": 6.562, "a_over_the_host's": 1.0006, "bonds_in_the_cell": {"Cd–Te": {"count": 216.0, "mean_ang": 2.839}, "Hg–Te": {"count": 72.0, "mean_ang": 2.847}}, "mean_bader_charges_e": {"Cd": 0.61, "Hg": 0.2, "Te": -0.51}, "cell_ang": [[13.919, -8.036, 0.0], [0.0, 16.072, 0.0], [0.0, 0.0, 22.73]], "atoms_ang": ["Cd 2.319 1.340 0.473", "Cd 4.637 5.357 0.475", "Cd 6.959 1.338 0.472", "Cd 9.279 5.354 0.474", "Cd 11.596 1.342 0.474", "Cd -0.001 13.392 0.474", "Hg 2.319 9.376 0.471", "Cd 4.638 -2.681 0.475", "Hg 6.961 9.373 0.478", "Cd 9.280 -2.677 0.474", "Cd 11.606 -6.695 0.475", "Hg -0.004 5.358 0.470", "Te 2.326 1.335 3.312", "Te 4.639 5.356 3.315", "Te 6.959 1.340 3.314", "Te 9.279 5.358 3.315", "Te 11.591 1.337 3.312", "Te 0.000 13.400 3.313", "Te 2.320 9.371 3.315", "Te 4.640 -2.673 3.313", "Te 6.967 9.372 3.324", "Te 9.278 -2.678 3.314", "Te 11.596 -6.699 3.313", "Te -0.001 5.365 3.316", "Cd 4.639 2.679 4.261", "Cd 6.958 6.692 4.261", "Cd 9.277 2.681 4.263", "Cd 11.599 6.697 4.261", "Hg 0.000 10.715 4.261", "Cd 2.319 -1.341 4.262", "Hg 4.640 10.714 4.265", "Cd 6.960 -1.339 4.261", "Cd 9.285 -5.353 4.261", "Cd 11.596 -1.340 4.261", "Hg 0.002 2.682 4.264", "Cd 2.322 6.693 4.262", "Te 4.639 2.679 7.102", "Te 6.952 6.693 7.100", "Te 9.278 2.679 7.103", "Te 11.600 6.690 7.099", "Te -0.001 10.715 7.111", "Te 2.329 -1.344 7.100", "Te 4.640 10.715 7.115", "Te 6.960 -1.337 7.101", "Te 9.275 -5.353 7.099", "Te 11.598 -1.329 7.100", "Te 0.003 2.681 7.108", "Te 2.319 6.697 7.103", "Hg 0.002 -0.003 8.050", "Cd 2.324 4.021 8.050", "Cd 4.641 0.002 8.050", "Cd 6.959 4.018 8.048", "Cd 9.277 0.001 8.051", "Cd 11.596 4.016 8.050", "Cd 0.001 8.035 8.051", "Cd 2.318 12.054 8.050", "Cd 4.640 8.035 8.049", "Cd 6.960 -4.015 8.050", "Hg 9.280 8.036 8.049", "Hg 11.598 -4.015 8.052", "Te 0.001 -0.001 10.900", "Te 2.309 4.013 10.888", "Te 4.640 0.000 10.890", "Te 6.957 4.012 10.887", "Te 9.279 0.001 10.890", "Te 11.606 4.012 10.889", "Te 0.000 8.035 10.892", "Te 2.320 12.053 10.892", "Te 4.635 8.040 10.888", "Te 6.959 -4.009 10.888", "Te 9.285 8.036 10.892", "Te 11.597 -4.018 10.901", "Cd 2.322 1.337 11.838", "Hg 4.636 5.357 11.837", "Cd 6.958 1.338 11.840", "Hg 9.279 5.355 11.839", "Cd 11.598 1.336 11.839", "Cd 0.000 13.393 11.836", "Cd 2.319 9.376 11.840", "Cd 4.637 -2.680 11.835", "Hg 6.962 9.376 11.837", "Cd 9.278 -2.676 11.838", "Cd 11.602 -6.698 11.838", "Cd -0.002 5.360 11.840", "Te 2.320 1.348 14.677", "Te 4.639 5.358 14.686", "Te 6.959 1.339 14.679", "Te 9.275 5.353 14.685", "Te 11.599 1.338 14.679", "Te 0.003 13.387 14.675", "Te 2.313 9.371 14.678", "Te 4.647 -2.678 14.674", "Te 6.965 9.372 14.684", "Te 9.280 -2.679 14.679", "Te 11.599 -6.693 14.679", "Te -0.001 5.356 14.681", "Cd 4.642 2.679 15.625", "Cd 6.959 6.696 15.623", "Cd 9.279 2.675 15.626", "Hg 11.602 6.693 15.629", "Cd -0.001 10.713 15.629", "Hg 2.323 -1.339 15.624", "Hg 4.640 10.714 15.628", "Cd 6.962 -1.339 15.626", "Cd 9.279 -5.356 15.625", "Cd 11.599 -1.340 15.626", "Cd -0.001 2.677 15.629", "Cd 2.318 6.696 15.626", "Te 4.632 2.676 18.465", "Te 6.957 6.701 18.464", "Te 9.285 2.676 18.466", "Te 11.608 6.694 18.475", "Te -0.001 10.715 18.467", "Te 2.322 -1.338 18.474", "Te 4.635 10.714 18.474", "Te 6.960 -1.330 18.464", "Te 9.283 -5.353 18.464", "Te 11.598 -1.339 18.466", "Te 0.000 2.680 18.468", "Te 2.321 6.698 18.467", "Cd 0.004 0.005 19.414", "Cd 2.318 4.021 19.414", "Cd 4.641 0.001 19.416", "Hg 6.959 4.020 19.415", "Cd 9.280 0.000 19.416", "Cd 11.598 4.016 19.417", "Cd 0.001 8.035 19.408", "Cd 2.316 12.056 19.412", "Cd 4.640 8.037 19.415", "Hg 6.959 -4.015 19.418", "Hg 9.283 8.037 19.416", "Cd 11.601 -4.016 19.414", "Te 0.002 -0.001 22.256", "Te 2.324 4.015 22.253", "Te 4.640 0.000 22.257", "Te 6.959 4.018 22.264", "Te 9.279 0.000 22.255", "Te 11.600 4.019 22.257", "Te -0.008 8.041 22.248", "Te 2.319 12.062 22.252", "Te 4.641 8.031 22.253", "Te 6.959 -4.014 22.264", "Te 9.288 8.032 22.262", "Te 11.590 -4.023 22.252"]}, "run_times": ["r²SCAN relaxation of the perfect crystal, in the DFT code (2 atoms): 9 s on 8 vCPUs (AMD EPYC).", "r²SCAN relaxation and single point of the perfect alloy, in the DFT code, 3 runs (144 atoms): 882 to 1,190 s each on 16 vCPUs (AMD EPYC, Intel Xeon).", "r²SCAN relaxation and single point of the alloy, slipped on one plane, in the DFT code, 54 runs (144 atoms): 311 to 1,688 s each on 16 vCPUs (AMD EPYC, Intel Xeon).", "HSE06 single points on r²SCAN's structures, in the DFT code (144 atoms): 17,216 s on 32 vCPUs (Intel Xeon).", "PBEsol search for the perfect crystal's volume, in the DFT code (2 atoms): 4 s on 8 vCPUs (AMD EPYC).", "PBEsol single points on r²SCAN's structures, in the DFT code, 19 runs (144 atoms): 145 to 481 s each on 16 vCPUs (AMD EPYC, AMD EPYC 9755, Intel Xeon, Intel Xeon 6975P-C)."]}